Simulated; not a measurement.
{"formula": "Y4AlS3", "space_group": "Cmmm", "property": "plasma frequency and Fermi velocity", "method": {"name": "r²SCAN", "program": "The DFT code and BoltzTraP2 26.3.1", "known_error": "In our tests on 28 metals, its plasma frequencies missed the measured ones by 13% in the median and were mostly too high, most of all in the magnets Fe and FeSn, at 1.7 and 2.6 times the measured."}, "notes": ["BoltzTraP2 interpolated the bands from 480 irreducible k-points. The sums over the Fermi surface are at 300 K, without spin–orbit coupling. The plasma frequency is Drude's, unscreened. All electrons are taken to have one mean free path λ, which isn't calculated. Correlations that make electrons heavier are left out."], "values": {"plasma_frequency_eV": 3.5, "rms_fermi_velocity_1e5_m_per_s": 5.34, "resistivity_times_mean_free_path_1e-16_ohm_m2": 23.1, "lowest_plasma_frequency_eV": 2.88, "highest_plasma_frequency_eV": 4.01, "resistivity_times_mean_free_path_along_best_axis_1e-16_ohm_m2": 19.0, "resistivity_times_mean_free_path_along_worst_axis_1e-16_ohm_m2": 29.2}, "structure": {"cell": {"a": 8.18, "b": 11.398, "c": 3.897}, "sites": [["Y", "4g", 0.2421, 0, 0], ["Y", "4j", 0, 0.25, 0.5], ["Al", "2c", 0.5, 0, 0.5], ["S", "2d", 0, 0, 0.5], ["S", "4e", 0.25, 0.25, 0]], "relaxed_in": "r²SCAN", "starting_structure": "a calculated one from the Alexandria database"}, "ground_state": {"method": "r²SCAN", "program": "dft", "energy_above_hull_meV_per_atom": 72, "magnetic_order": "none"}, "notes_on_the_results": {"notes": ["The plasma frequency is 4.01 eV along b, 3.52 along a and 2.88 along c, with a root mean square of 3.50. On their own k-mesh, these sums have 0.37 states per eV and atom at the Fermi level.", "The resistivity times λ is 19.0 × 10⁻¹⁶ Ω m² along b, 23.3 along a and 29.2 along c, with a harmonic mean of 23.1."]}, "run_times": {"this_property": ["r²SCAN single point with band energies (8 atoms, 240 k-points, bands at 74 k-points): 12 s on 4 vCPUs (AMD EPYC).", "r²SCAN single point with band energies, 4 runs (8 atoms, 240 k-points): from 5 s (bands at 198 k-points) to 28 s (bands at 320 k-points) on 16 vCPUs, summing to 48 s.", "BoltzTraP2, band interpolation and Boltzmann transport, 3 runs (8 atoms): from 4 s (4 bands, 74 irreducible k-points) to 6 s (5 bands, 480 irreducible k-points) on 4 vCPUs (AMD EPYC), summing to 15 s.", "Together these used 15 vCPU-minutes."]}}